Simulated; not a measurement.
{"material": "amorphous Dy₂Si₂O₇ on 3C-SiC", "family": "amorphous insulators on silicon, germanium and other cubic channels", "design": {"channel": "3C-SiC", "host": "Dy", "guest": "Si", "share": 0.5, "nitrogen": 0}, "what": "one periodic stack of amorphous Dy₂Si₂O₇ and 3C-SiC(001), with two interfaces", "formula": "Dy16C60O76Si86", "method": "A stack is periodic, with two abrupt interfaces on 3C-SiC(001), and has no native oxide, interlayer, hydrogen or fixed charge. Both of the channel's faces end in Si. The insulator has just enough extra anions to take the electrons of the faces' cut bonds. The insulator was melted and quenched between the faces by the learned potential PET-MAD, with every mass set to 25 u, under restraints that keep the channel whole, its back bonds free of anions, the anions apart and the film unpolarised. Then r²SCAN relaxed it for up to about eight steps at one k-point, with the channel's inner planes held, and lined up the two sides by the potentials at their atoms. The insulator's edges are medians over 6 cells of the glass alone, which PET-MAD quenched and r²SCAN relaxed. They are from PBE0 with 1/ε∞ of exact exchange, in one snapshot of PET-MAD's zero-point and 300 K vibrations. The channel's edges are HSE06's at r²SCAN's lattice, with the valence edge raised as spin–orbit coupling raises r²SCAN's. The code is our DFT code, but for the channel's lattice and spin–orbit shift and the glass's ε∞, which are VASP's.", "check_against_measurements": {"summary": "This method failed its check, against internal photoemission from one group on 12 channels and photoemission from seven groups on silicon. Between channels, a change in the insulator's conduction edge over the channel's valence edge was 0.68 eV off (root mean square), where 0.5 was allowed and predicting no change gives 0.70. A change of insulator was 0.69 eV off for electrons, against 0.64, and 0.87 for holes, against 0.92. Without silica, both were about twice as far off as predicting no change. Against internal photoemission, the conduction edges of insulators other than silica lay 0.5 eV too low on silicon, on average, and 0.5 eV too high on germanium. Barriers for holes were 0.7 eV too high on average, and Al₂O₃'s and HfO₂'s on silicon 0.9 to 2.3 eV too high. Nine of the alloy channels weren't compared, SiGe among them. The channel's gap, which the barrier for electrons subtracts, is unchecked, as are the density, the permittivity and the bonds.", "properties": {}}, "known_limit": "Where our DFT code holds a lanthanide's 4f shell in the core, it uses pslibrary's PAW files with an added f projector. That projector was set by agreement with VASP, so a repeat in VASP isn't wholly independent.", "caveats": ["The potential feels no long-range field, and it sets where the ions near the interface end up, and so the interface's dipole. Melting eight pairs again in r²SCAN moved their mean barriers by up to 0.7 eV, and the standard errors leave that out.", "A stack has a gap if r²SCAN gives it over 0.3 eV at its one k-point. The others are averaged in, and the mean is unsound if they are the majority.", "The learned potential treated Dy as Y. DFT has Dy with its 4f shell in the core, so the edges leave out any 4f levels.", "By our own rule, a cell is partly crystallised if its cations' strongest Bragg peak is over half a perfect crystal's. Glassy ones have 0.15 to 0.4 of it, and some lie between.", "The hybrid's gaps of these glasses can miss those of real films by about 2 eV either way. Silica's is 9.9 eV against a measured 8.9 (Afanas'ev and Stesmans, 2000)."], "against_photoemission": "This very pair wasn't compared. In the check's SiO₂ on 3C-SiC, the insulator's conduction edge over the channel's valence edge is within 0.1 eV of one group's measured value, and the barrier for holes is 1.09 eV above what follows from that group's gap of the insulator. This design may miss by another amount.", "this_stack": {"electron_barrier_ev": 3.299, "hole_barrier_ev": 1.739, "r2scan_gap_at_one_k_point_ev": 2.645}, "mean_of_all_stacks": {"electron_barrier_ev": 3.267, "hole_barrier_ev": 1.771, "percent_with_a_gap": 100.0}, "partly_crystallised": false, "strongest_bragg_peak_of_the_cations": 0.232, "mean_atom_of_the_channel_faces": {"bonds_to_insulator_anions": 2.05, "bonds_to_insulator_cations": 0.0, "bonds_along_the_face": 0.0, "share_with_under_four_bonds": 0.0}, "largest_force_left_ev_angstrom": 0.247, "quench_ps": 13.8, "structure_from_learned_potential": {"lattice_angstrom": [[8.708, 4.354, 0.0], [-4.354, 8.708, 0.0], [0.0, 0.0, 32.331]], "sites_fractional": [["Si", 0.0201, 0.0041, 0.4107], ["Si", 0.3045, 0.0999, 0.3978], ["Si", 0.2175, 0.405, 0.4008], ["Si", 0.5051, 0.5017, 0.404], ["Si", 0.3807, 0.7956, 0.4003], ["Si", 0.6652, 0.8808, 0.4036], ["Si", 0.583, 0.181, 0.4051], ["Si", 0.9267, 0.3209, 0.4091], ["Si", 0.7971, 0.603, 0.4019], ["Si", 0.0913, 0.6993, 0.4021], ["C", 0.2534, 0.2536, 0.3681], ["C", 0.3452, 0.9468, 0.3666], ["C", 0.4455, 0.6459, 0.3699], ["C", 0.5554, 0.3451, 0.3729], ["C", 0.6439, 0.0417, 0.3709], ["C", 0.7421, 0.7471, 0.3687], ["C", 0.8549, 0.4497, 0.3716], ["C", 0.9487, 0.1536, 0.3775], ["C", 0.0422, 0.8536, 0.372], ["C", 0.1521, 0.5522, 0.3697], ["Si", 0.0983, 0.201, 0.3373], ["Si", 0.1934, 0.899, 0.3357], ["Si", 0.2994, 0.5997, 0.3355], ["Si", 0.4048, 0.3009, 0.3359], ["Si", 0.4979, 0.9973, 0.3351], ["Si", 0.5959, 0.6975, 0.3355], ["Si", 0.7032, 0.3971, 0.3377], ["Si", 0.7989, 0.0992, 0.3394], ["Si", 0.8947, 0.8022, 0.3371], ["Si", 0.0011, 0.5002, 0.3362], ["C", 0.15, 0.05, 0.303], ["C", 0.45, 0.15, 0.303], ["C", 0.35, 0.45, 0.303], ["C", 0.65, 0.55, 0.303], ["C", 0.55, 0.85, 0.303], ["C", 0.85, 0.95, 0.303], ["C", 0.75, 0.25, 0.303], ["C", 0.05, 0.35, 0.303], ["C", 0.95, 0.65, 0.303], ["C", 0.25, 0.75, 0.303], ["Si", 0.0, 0.0, 0.2693], ["Si", 0.3, 0.1, 0.2693], ["Si", 0.2, 0.4, 0.2693], ["Si", 0.5, 0.5, 0.2693], ["Si", 0.4, 0.8, 0.2693], ["Si", 0.7, 0.9, 0.2693], ["Si", 0.6, 0.2, 0.2693], ["Si", 0.9, 0.3, 0.2693], ["Si", 0.8, 0.6, 0.2693], ["Si", 0.1, 0.7, 0.2693], ["C", 0.25, 0.25, 0.2357], ["C", 0.35, 0.95, 0.2357], ["C", 0.45, 0.65, 0.2357], ["C", 0.55, 0.35, 0.2357], ["C", 0.65, 0.05, 0.2357], ["C", 0.75, 0.75, 0.2357], ["C", 0.85, 0.45, 0.2357], ["C", 0.95, 0.15, 0.2357], ["C", 0.05, 0.85, 0.2357], ["C", 0.15, 0.55, 0.2357], ["Si", 0.1, 0.2, 0.202], ["Si", 0.2, 0.9, 0.202], ["Si", 0.3, 0.6, 0.202], ["Si", 0.4, 0.3, 0.202], ["Si", 0.5, 1.0, 0.202], ["Si", 0.6, 0.7, 0.202], ["Si", 0.7, 0.4, 0.202], ["Si", 0.8, 0.1, 0.202], ["Si", 0.9, 0.8, 0.202], ["Si", 1.0, 0.5, 0.202], ["C", 0.15, 0.05, 0.1683], ["C", 0.45, 0.15, 0.1683], ["C", 0.35, 0.45, 0.1683], ["C", 0.65, 0.55, 0.1683], ["C", 0.55, 0.85, 0.1683], ["C", 0.85, 0.95, 0.1683], ["C", 0.75, 0.25, 0.1683], ["C", 0.05, 0.35, 0.1683], ["C", 0.95, 0.65, 0.1683], ["C", 0.25, 0.75, 0.1683], ["Si", 0.0, 0.0, 0.1347], ["Si", 0.3, 0.1, 0.1347], ["Si", 0.2, 0.4, 0.1347], ["Si", 0.5, 0.5, 0.1347], ["Si", 0.4, 0.8, 0.1347], ["Si", 0.7, 0.9, 0.1347], ["Si", 0.6, 0.2, 0.1347], ["Si", 0.9, 0.3, 0.1347], ["Si", 0.8, 0.6, 0.1347], ["Si", 0.1, 0.7, 0.1347], ["C", 0.25, 0.25, 0.101], ["C", 0.35, 0.95, 0.101], ["C", 0.45, 0.65, 0.101], ["C", 0.55, 0.35, 0.101], ["C", 0.65, 0.05, 0.101], ["C", 0.75, 0.75, 0.101], ["C", 0.85, 0.45, 0.101], ["C", 0.95, 0.15, 0.101], ["C", 0.05, 0.85, 0.101], ["C", 0.15, 0.55, 0.101], ["Si", 0.1025, 0.1998, 0.0677], ["Si", 0.1992, 0.8994, 0.0686], ["Si", 0.296, 0.5987, 0.0662], ["Si", 0.3974, 0.3009, 0.0675], ["Si", 0.499, 0.0022, 0.0692], ["Si", 0.604, 0.7022, 0.0666], ["Si", 0.7025, 0.403, 0.0675], ["Si", 0.7981, 0.1017, 0.0685], ["Si", 0.898, 0.7984, 0.0649], ["Si", 0.005, 0.5005, 0.0644], ["C", 0.1495, 0.0477, 0.0351], ["C", 0.4501, 0.1506, 0.0353], ["C", 0.3454, 0.4465, 0.0311], ["C", 0.6602, 0.5526, 0.0305], ["C", 0.5478, 0.8559, 0.0357], ["C", 0.8422, 0.9546, 0.0334], ["C", 0.7502, 0.2526, 0.0348], ["C", 0.0582, 0.3453, 0.0314], ["C", 0.9565, 0.6497, 0.0261], ["C", 0.2475, 0.7535, 0.0343], ["Si", 0.9942, 0.0095, 0.0028], ["Si", 0.3051, 0.0844, 0.0031], ["Si", 0.2079, 0.3693, 0.9917], ["Si", 0.5025, 0.4999, 0.0033], ["Si", 0.4004, 0.7998, 0.0037], ["Si", 0.6821, 0.9303, 0.0008], ["Si", 0.5954, 0.2135, 0.0026], ["Si", 0.9049, 0.2871, 0.0026], ["Si", 0.8168, 0.5735, 0.991], ["Si", 0.1071, 0.7352, 0.9937], ["O", 0.8809, 0.6316, 0.7738], ["Dy", 0.015, 0.4823, 0.5002], ["O", 0.1828, 0.6226, 0.87], ["Si", 0.7698, 0.2744, 0.8356], ["O", 0.2346, 0.7569, 0.4267], ["O", 0.9493, 0.1483, 0.9763], ["O", 0.2945, 0.719, 0.6078], ["Dy", 0.8631, 0.8553, 0.6753], ["O", 0.0691, 0.1698, 0.5723], ["O", 0.7928, 0.8641, 0.8962], ["O", 0.3711, 0.8306, 0.5373], ["O", 0.1044, 0.1496, 0.7208], ["O", 0.1253, 0.3926, 0.8418], ["O", 0.644, 0.6026, 0.8105], ["Dy", 0.4116, 0.4494, 0.5182], ["O", 0.6761, 0.8182, 0.9659], ["O", 0.6401, 0.3689, 0.8531], ["O", 0.2188, 0.0863, 0.5082], ["Si", 0.4266, 0.2747, 0.7582], ["O", 0.9587, 0.9322, 0.5414], ["O", 0.5132, 0.8493, 0.4255], ["O", 0.8879, 0.2564, 0.8709], ["O", 0.4328, 0.7418, 0.6717], ["Dy", 0.2107, 0.331, 0.6749], ["O", 0.3925, 0.3461, 0.7141], ["O", 0.8507, 0.0311, 0.7216], ["Dy", 0.0746, 0.2825, 0.7804], ["O", 0.1753, 0.9307, 0.5817], ["O", 0.8651, 0.4744, 0.5484], ["Si", 0.5481, 0.4714, 0.8252], ["O", 0.4428, 0.6421, 0.4842], ["O", 0.0324, 0.417, 0.7212], ["O", 0.6417, 0.0764, 0.9769], ["O", 0.2623, 0.216, 0.9752], ["O", 0.9048, 0.6097, 0.6848], ["O", 0.1995, 0.5965, 0.6792], ["O", 0.4326, 0.9748, 0.6023], ["Si", 0.2079, 0.2024, 0.5416], ["Dy", 0.7869, 0.965, 0.5002], ["O", 0.9478, 0.6422, 0.4268], ["O", 0.8733, 0.6123, 0.8565], ["O", 0.7813, 0.3585, 0.6938], ["O", 0.0483, 0.8689, 0.7219], ["Dy", 0.0826, 0.6465, 0.7354], ["O", 0.5674, 0.6854, 0.9028], ["O", 0.0343, 0.8777, 0.9753], ["O", 0.2937, 0.2591, 0.7861], ["O", 0.082, 0.3649, 0.4292], ["Dy", 0.6789, 0.9956, 0.7631], ["Si", 0.445, 0.1432, 0.6048], ["O", 0.7845, 0.1889, 0.5203], ["Si", 0.7231, 0.2777, 0.4827], ["Si", 0.7081, 0.749, 0.9207], ["O", 0.4496, 0.6482, 0.9797], ["Dy", 0.7246, 0.6266, 0.581], ["O", 0.6481, 0.8026, 0.5266], ["O", 0.3975, 0.5035, 0.8458], ["O", 0.6844, 0.167, 0.4453], ["O", 0.3555, 0.9422, 0.978], ["Si", 0.328, 0.6314, 0.65], ["O", 0.1921, 0.3581, 0.5227], ["O", 0.6029, 0.1949, 0.6064], ["Dy", 0.8795, 0.9957, 0.852], ["O", 0.8662, 0.4177, 0.9732], ["O", 0.5485, 0.3575, 0.9769], ["O", 0.661, 0.8294, 0.7132], ["O", 0.7197, 0.1171, 0.8245], ["O", 0.9922, 0.3704, 0.6406], ["O", 0.978, 0.9712, 0.4579], ["O", 0.7011, 0.4492, 0.6151], ["O", 0.8523, 0.3512, 0.4554], ["O", 0.2103, 0.5712, 0.7854], ["Dy", 0.8271, 0.2959, 0.5897], ["O", 0.5296, 0.3981, 0.78], ["O", 0.6017, 0.5639, 0.6984], ["O", 0.7601, 0.874, 0.4421], ["O", 0.3606, 0.2167, 0.5648], ["O", 0.3578, 0.4482, 0.428], ["Si", 0.5945, 0.7188, 0.6808], ["O", 0.5936, 0.3682, 0.4929], ["Si", 0.922, 0.4403, 0.6811], ["Si", 0.802, 0.6772, 0.8164], ["O", 0.1788, 0.4375, 0.9469], ["O", 0.8121, 0.6286, 0.9425], ["O", 0.3814, 0.4803, 0.6367], ["O", 0.6527, 0.5536, 0.4255], ["O", 0.7802, 0.8426, 0.8109], ["Si", 0.2268, 0.522, 0.8318], ["O", 0.5268, 0.1449, 0.7513], ["O", 0.3674, 0.2001, 0.645], ["O", 0.1051, 0.6675, 0.5044], ["O", 0.6906, 0.7479, 0.6391], ["O", 0.9328, 0.9909, 0.6223], ["Si", 0.0118, 0.0248, 0.7388], ["O", 0.5141, 0.6022, 0.5578], ["O", 0.8354, 0.3388, 0.7935], ["O", 0.0037, 0.0528, 0.7896], ["Dy", 0.1497, 0.8782, 0.4984], ["Si", 0.0259, 0.0043, 0.5822], ["Dy", 0.3493, 0.6105, 0.9146], ["O", 0.4341, 0.1452, 0.4259], ["Dy", 0.5576, 0.363, 0.661], ["O", 0.1761, 0.0518, 0.4246], ["Si", 0.4999, 0.727, 0.523], ["Dy", 0.9951, 0.4732, 0.8934], ["O", 0.1888, 0.6929, 0.9532], ["Si", 0.325, 0.8623, 0.5857], ["Dy", 0.7324, 0.4844, 0.7482]]}, "structure_after_r2scan": {"lattice_angstrom": [[8.708, 4.354, 0.0], [-4.354, 8.708, 0.0], [0.0, 0.0, 32.331]], "sites_fractional": [["Si", 0.0052, 0.981, 0.4136], ["Si", 0.2937, 0.0995, 0.3996], ["Si", 0.2188, 0.4042, 0.4012], ["Si", 0.5086, 0.5017, 0.4026], ["Si", 0.397, 0.7985, 0.4022], ["Si", 0.6849, 0.8982, 0.4008], ["Si", 0.5759, 0.1841, 0.4039], ["Si", 0.9272, 0.3142, 0.4101], ["Si", 0.8008, 0.6003, 0.4021], ["Si", 0.0946, 0.6998, 0.4021], ["C", 0.253, 0.2539, 0.3683], ["C", 0.3462, 0.9469, 0.3688], ["C", 0.4498, 0.6482, 0.3702], ["C", 0.5527, 0.3463, 0.3718], ["C", 0.6415, 0.0487, 0.3687], ["C", 0.7475, 0.7489, 0.3698], ["C", 0.8557, 0.4468, 0.3723], ["C", 0.9461, 0.1499, 0.3779], ["C", 0.0452, 0.8494, 0.3709], ["C", 0.1543, 0.5512, 0.3703], ["Si", 0.0963, 0.1997, 0.3383], ["Si", 0.1952, 0.899, 0.3367], ["Si", 0.3011, 0.601, 0.3359], ["Si", 0.4026, 0.3004, 0.3358], ["Si", 0.496, 0.9982, 0.3353], ["Si", 0.5994, 0.6992, 0.3361], ["Si", 0.7035, 0.3965, 0.3377], ["Si", 0.7994, 0.1021, 0.3392], ["Si", 0.8983, 0.8012, 0.3367], ["Si", 0.0019, 0.4993, 0.3367], ["C", 0.15, 0.05, 0.303], ["C", 0.45, 0.15, 0.303], ["C", 0.35, 0.45, 0.303], ["C", 0.65, 0.55, 0.303], ["C", 0.55, 0.85, 0.303], ["C", 0.85, 0.95, 0.303], ["C", 0.75, 0.25, 0.303], ["C", 0.05, 0.35, 0.303], ["C", 0.95, 0.65, 0.303], ["C", 0.25, 0.75, 0.303], ["Si", 0.0, 0.0, 0.2693], ["Si", 0.3, 0.1, 0.2693], ["Si", 0.2, 0.4, 0.2693], ["Si", 0.5, 0.5, 0.2693], ["Si", 0.4, 0.8, 0.2693], ["Si", 0.7, 0.9, 0.2693], ["Si", 0.6, 0.2, 0.2693], ["Si", 0.9, 0.3, 0.2693], ["Si", 0.8, 0.6, 0.2693], ["Si", 0.1, 0.7, 0.2693], ["C", 0.25, 0.25, 0.2357], ["C", 0.35, 0.95, 0.2357], ["C", 0.45, 0.65, 0.2357], ["C", 0.55, 0.35, 0.2357], ["C", 0.65, 0.05, 0.2357], ["C", 0.75, 0.75, 0.2357], ["C", 0.85, 0.45, 0.2357], ["C", 0.95, 0.15, 0.2357], ["C", 0.05, 0.85, 0.2357], ["C", 0.15, 0.55, 0.2357], ["Si", 0.1, 0.2, 0.202], ["Si", 0.2, 0.9, 0.202], ["Si", 0.3, 0.6, 0.202], ["Si", 0.4, 0.3, 0.202], ["Si", 0.5, 1.0, 0.202], ["Si", 0.6, 0.7, 0.202], ["Si", 0.7, 0.4, 0.202], ["Si", 0.8, 0.1, 0.202], ["Si", 0.9, 0.8, 0.202], ["Si", 1.0, 0.5, 0.202], ["C", 0.15, 0.05, 0.1683], ["C", 0.45, 0.15, 0.1683], ["C", 0.35, 0.45, 0.1683], ["C", 0.65, 0.55, 0.1683], ["C", 0.55, 0.85, 0.1683], ["C", 0.85, 0.95, 0.1683], ["C", 0.75, 0.25, 0.1683], ["C", 0.05, 0.35, 0.1683], ["C", 0.95, 0.65, 0.1683], ["C", 0.25, 0.75, 0.1683], ["Si", 0.0, 0.0, 0.1347], ["Si", 0.3, 0.1, 0.1347], ["Si", 0.2, 0.4, 0.1347], ["Si", 0.5, 0.5, 0.1347], ["Si", 0.4, 0.8, 0.1347], ["Si", 0.7, 0.9, 0.1347], ["Si", 0.6, 0.2, 0.1347], ["Si", 0.9, 0.3, 0.1347], ["Si", 0.8, 0.6, 0.1347], ["Si", 0.1, 0.7, 0.1347], ["C", 0.25, 0.25, 0.101], ["C", 0.35, 0.95, 0.101], ["C", 0.45, 0.65, 0.101], ["C", 0.55, 0.35, 0.101], ["C", 0.65, 0.05, 0.101], ["C", 0.75, 0.75, 0.101], ["C", 0.85, 0.45, 0.101], ["C", 0.95, 0.15, 0.101], ["C", 0.05, 0.85, 0.101], ["C", 0.15, 0.55, 0.101], ["Si", 0.1027, 0.1995, 0.0677], ["Si", 0.1993, 0.8987, 0.0683], ["Si", 0.2961, 0.599, 0.0661], ["Si", 0.3972, 0.3006, 0.0676], ["Si", 0.4997, 0.0015, 0.0689], ["Si", 0.604, 0.7024, 0.0666], ["Si", 0.7024, 0.4029, 0.0679], ["Si", 0.7976, 0.1005, 0.0681], ["Si", 0.8984, 0.7979, 0.0644], ["Si", 0.0051, 0.5004, 0.0644], ["C", 0.1494, 0.0473, 0.0355], ["C", 0.4502, 0.1507, 0.0358], ["C", 0.3452, 0.4467, 0.0317], ["C", 0.6599, 0.5523, 0.0318], ["C", 0.5492, 0.8552, 0.0353], ["C", 0.8413, 0.9531, 0.0326], ["C", 0.7503, 0.2529, 0.0356], ["C", 0.0584, 0.3452, 0.0319], ["C", 0.9572, 0.6489, 0.0264], ["C", 0.2482, 0.7527, 0.0341], ["Si", 0.9949, 0.0089, 0.003], ["Si", 0.3052, 0.0847, 0.0037], ["Si", 0.2085, 0.3687, 0.9927], ["Si", 0.5031, 0.5002, 0.0043], ["Si", 0.4012, 0.8001, 0.0034], ["Si", 0.6799, 0.9316, 0.9993], ["Si", 0.5956, 0.2154, 0.0035], ["Si", 0.9044, 0.2877, 0.0033], ["Si", 0.8148, 0.5721, 0.9929], ["Si", 0.1091, 0.7334, 0.993], ["O", 0.9106, 0.5936, 0.7732], ["Dy", 0.0498, 0.4055, 0.5052], ["O", 0.2025, 0.581, 0.8666], ["Si", 0.7975, 0.2357, 0.8327], ["O", 0.2446, 0.7523, 0.4261], ["O", 0.9502, 0.149, 0.9774], ["O", 0.3209, 0.6655, 0.607], ["Dy", 0.885, 0.8169, 0.6711], ["O", 0.103, 0.1195, 0.5671], ["O", 0.7964, 0.84, 0.893], ["O", 0.3922, 0.8153, 0.5447], ["O", 0.1342, 0.1051, 0.7175], ["O", 0.1594, 0.3481, 0.8394], ["O", 0.6727, 0.5645, 0.8092], ["Dy", 0.4011, 0.4666, 0.5064], ["O", 0.6561, 0.8366, 0.9605], ["O", 0.6697, 0.3307, 0.8511], ["O", 0.2522, 0.0194, 0.5064], ["Si", 0.4554, 0.2364, 0.7566], ["O", 0.0088, 0.8703, 0.5421], ["O", 0.5408, 0.8532, 0.4246], ["O", 0.9147, 0.215, 0.8682], ["O", 0.4575, 0.6903, 0.6718], ["Dy", 0.2372, 0.2867, 0.6729], ["O", 0.4069, 0.3144, 0.715], ["O", 0.8779, 0.9905, 0.7172], ["Dy", 0.1084, 0.2357, 0.7779], ["O", 0.2017, 0.8956, 0.598], ["O", 0.8963, 0.4202, 0.5521], ["Si", 0.576, 0.4334, 0.8235], ["O", 0.4343, 0.6834, 0.4805], ["O", 0.0592, 0.3707, 0.7206], ["O", 0.6427, 0.0817, 0.9776], ["O", 0.2621, 0.2161, 0.9762], ["O", 0.9272, 0.5597, 0.6853], ["O", 0.2233, 0.5437, 0.6773], ["O", 0.4677, 0.9154, 0.614], ["Si", 0.2531, 0.1382, 0.5395], ["Dy", 0.8411, 0.9357, 0.5001], ["O", 0.9489, 0.6435, 0.4264], ["O", 0.8993, 0.5785, 0.8557], ["O", 0.8076, 0.3099, 0.694], ["O", 0.0712, 0.825, 0.7179], ["Dy", 0.1075, 0.6027, 0.7331], ["O", 0.5615, 0.6755, 0.9022], ["O", 0.0367, 0.8771, 0.9758], ["O", 0.3285, 0.2046, 0.7858], ["O", 0.0852, 0.3612, 0.4299], ["Dy", 0.7072, 0.9588, 0.7588], ["Si", 0.4776, 0.0838, 0.6097], ["O", 0.7983, 0.155, 0.5163], ["Si", 0.7268, 0.2634, 0.484], ["Si", 0.6992, 0.7445, 0.9204], ["O", 0.451, 0.6469, 0.9806], ["Dy", 0.7387, 0.562, 0.5799], ["O", 0.6654, 0.8129, 0.5164], ["O", 0.4258, 0.4669, 0.8438], ["O", 0.6776, 0.1802, 0.4427], ["O", 0.355, 0.9437, 0.9787], ["Si", 0.3548, 0.5791, 0.6495], ["O", 0.2422, 0.2952, 0.5209], ["O", 0.6358, 0.135, 0.6112], ["Dy", 0.901, 0.9589, 0.8494], ["O", 0.8642, 0.4182, 0.9746], ["O", 0.548, 0.3586, 0.9781], ["O", 0.6889, 0.7864, 0.71], ["O", 0.7448, 0.0804, 0.8203], ["O", 0.0145, 0.3205, 0.6401], ["O", 0.0249, 0.8949, 0.459], ["O", 0.7161, 0.3926, 0.6152], ["O", 0.8634, 0.3359, 0.4585], ["O", 0.2377, 0.5286, 0.783], ["Dy", 0.8485, 0.2355, 0.5938], ["O", 0.5593, 0.3588, 0.7785], ["O", 0.6287, 0.5172, 0.6977], ["O", 0.8148, 0.9444, 0.4294], ["O", 0.3906, 0.1317, 0.5683], ["O", 0.363, 0.4497, 0.4289], ["Si", 0.6211, 0.6706, 0.6792], ["O", 0.6063, 0.3604, 0.4993], ["Si", 0.9478, 0.3913, 0.6809], ["Si", 0.8292, 0.6413, 0.8151], ["O", 0.1827, 0.4357, 0.9475], ["O", 0.7946, 0.6336, 0.947], ["O", 0.4132, 0.4306, 0.6365], ["O", 0.6544, 0.5509, 0.4259], ["O", 0.8054, 0.8059, 0.8083], ["Si", 0.258, 0.4806, 0.8294], ["O", 0.5637, 0.1169, 0.7439], ["O", 0.4014, 0.1535, 0.6484], ["O", 0.1825, 0.5732, 0.5041], ["O", 0.7158, 0.694, 0.6368], ["O", 0.9401, 0.9672, 0.6169], ["Si", 0.0387, 0.9818, 0.7349], ["O", 0.544, 0.5931, 0.5473], ["O", 0.8687, 0.3018, 0.792], ["O", 0.029, 0.0113, 0.7855], ["Dy", 0.2021, 0.8057, 0.497], ["Si", 0.0584, 0.9604, 0.5822], ["Dy", 0.3504, 0.5994, 0.9154], ["O", 0.4285, 0.1459, 0.4258], ["Dy", 0.5822, 0.3079, 0.6645], ["O", 0.1562, 0.0629, 0.4238], ["Si", 0.5207, 0.7346, 0.5204], ["Dy", 0.0225, 0.4295, 0.8876], ["O", 0.1929, 0.6947, 0.9522], ["Si", 0.3493, 0.8219, 0.5939], ["Dy", 0.7646, 0.4461, 0.7471]]}, "definitions": "The barrier for holes is the channel's valence edge less the insulator's, and that for electrons is the insulator's conduction edge less the channel's. By our own rule, the glass's valence edge passes over one filled level for every 20 anions, which in oxides usually puts it 0.2 to 0.7 eV under the highest, and with nitrogen can put it further. Its conduction edge passes over up to as many empty levels that are spread over fewer than ten atoms.", "run_times": ["r²SCAN and HSE06 on the channel's crystal in our DFT code (8 atoms): 9 s on 16 vCPUs (AMD EPYC).", "melt, quench and vibrations of the glass with PET-MAD, 6 runs (110 atoms): 1,764 to 3,794 s each on 4 vCPUs (AMD EPYC).", "r²SCAN relaxation of the glass in our DFT code, 6 runs (110 atoms): 126 to 556 s each on 16 vCPUs (AMD EPYC, Intel Xeon).", "levels of the glass in our DFT code, once with HSE06 and twice with dielectric-dependent PBE0, 6 runs (110 atoms): 210 to 660 s each on 16 vCPUs (AMD EPYC, Intel Xeon).", "melt and quench of the insulator on the channel with PET-MAD, 10 runs (238 atoms): 694 to 1,422 s each on 16 vCPUs (AMD EPYC, Intel Xeon).", "r²SCAN relaxation of the stack in our DFT code, 10 runs (238 atoms): 95 to 222 s each on 16 vCPUs (AMD EPYC, Intel Xeon)."]}